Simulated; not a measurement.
{"formula": "TiFePd14", "space_group": "P4/mmm", "property": "relaxed structure and formation energy", "method": {"name": "r²SCAN", "program": "dft", "known_error": "On magnetic metals in our tests, it missed measured formation enthalpies by 0.08 eV per atom and volumes by 2% on average. Its competing phases and elements may have used any of our builds. Put on one zero, their energies agreed within 0.13 meV per atom in nine of ten, but about one magnetic run in fifty ended in another state."}, "notes": ["A learned potential took the relaxation's first steps, and DFT finished it. No distortion of lower symmetry was looked for, except any that an order of spins or orbitals brings, so the crystal may be unstable against one.", "The hull is built from a list of measured and predicted phases of these elements, in the same method. Most of those were relaxed by a learned potential and then loosely by DFT, which in a few left the potential's cell as it was.", "In our tests the cohesive energies of 22 transition metals missed by 0.4 eV per atom on average, and a compound carries its elements' errors in proportion.", "The states at the Fermi level are averaged over about 0.1 eV.", "A label such as Pd1 counts that element's sites, in the structure's order.", "The formation energy is relative to ω-Ti (lower in r²SCAN than its usual form), ferromagnetic bcc Fe and fcc Pd (ferromagnetic in r²SCAN, unlike the real metal; the moments lower that metal by about 10 meV per Pd atom).", "Our list of phases has no other structure of this formula, so none was compared.", "r²SCAN puts the magnetic metals Cr, Fe and Co too low in energy beside many of their compounds, so one that has been made can seem unstable, most of all where that element is among its competing phases. In our tests, the formation energies of CoSb, Co₂P, Zr₂Co, HfCo₂, FeGe, FeSi and Cr₃Si lay about 0.1 to 0.2 eV per atom above measured ones, but those of Pt's alloys with Cr or Fe (CrPt₃, FePt, FePt₃ and Fe₃Pt) lay about as far below.", "r²SCAN can give a metal moments that are too large, or that the real one lacks, and can choose the wrong order."], "structure": {"cell": {"a": 5.523, "c": 7.748}, "sites": [["Ti", "1a", 0, 0, 0], ["Fe", "1c", 0.5, 0.5, 0], ["Pd", "1b", 0, 0, 0.5], ["Pd", "1d", 0.5, 0.5, 0.5], ["Pd", "2e", 0, 0.5, 0.5], ["Pd", "2f", 0, 0.5, 0], ["Pd", "8r", 0.2496, 0.2496, 0.2416]], "relaxed_in": "r²SCAN", "before_relaxation": {"source": "a calculated one from the Alexandria database", "space_group": "P4/mmm", "cell": {"a": 5.587, "c": 7.776}, "sites": [["Ti", "1a", 0, 0, 0], ["Fe", "1c", 0.5, 0.5, 0], ["Pd", "1b", 0, 0, 0.5], ["Pd", "1d", 0.5, 0.5, 0.5], ["Pd", "2e", 0, 0.5, 0.5], ["Pd", "2f", 0, 0.5, 0], ["Pd", "8r", 0.2495, 0.2495, 0.2418]]}}, "values": {"formation_energy_eV_per_atom": -0.227, "energy_above_hull_meV_per_atom": 26, "cohesive_energy_eV_per_atom": 4.4, "band_gap_eV": 0.0, "states_at_fermi_level_per_eV_per_atom": 0.84, "unenhanced_sommerfeld_coefficient_mJ_per_K2_per_mol_of_atoms": 1.97, "density_g_per_cm3": 11.2, "volume_Å3_per_atom": 14.77, "magnetic_order": "ferromagnetic", "kind_of_order_is_decided_in_this_method": true, "net_moment_μB_per_formula_unit": 5.29, "dimensions_of_bonding": 3, "is_polar": false, "nearest_neighbours_Å": {"Ti–Pd": 2.7, "Fe–Pd": 2.71, "Pd–Pd": 2.71}, "neighbours": {"Ti": "12 Pd (8 at 2.70 and 4 at 2.76 Å) [cuboctahedron]", "Fe": "12 Pd (8 at 2.71 and 4 at 2.76 Å) [cuboctahedron]", "Pd1, Pd2 and Pd3": "12 Pd at 2.76 to 2.80 Å [cuboctahedron]", "Pd4": "8 Pd at 2.71 Å, 2 Ti at 2.76 Å and 2 Fe at 2.76 Å [cuboctahedron]", "Pd5": "1 Ti at 2.70 Å, 10 Pd at 2.71 to 2.80 Å and 1 Fe at 2.71 Å [cuboctahedron]"}, "shortest_distances_of_other_pairs_Å": {"Ti–Fe": 3.91}, "lowest_mixture_of_other_formulas": [{"formula": "TiPd8", "space_group": "I4/mmm", "share_of_atoms": 0.562, "formation_energy_eV_per_atom": -0.357, "structure_is_by_analogy": true}, {"formula": "FePd5", "space_group": "Cmmm", "share_of_atoms": 0.25, "formation_energy_eV_per_atom": -0.135, "structure_is_from": "Alexandria"}, {"formula": "FePd8", "space_group": "I4/mmm", "share_of_atoms": 0.188, "formation_energy_eV_per_atom": -0.104, "structure_is_from": "OQMD"}], "energy_above_that_mixture_meV_per_atom": 26}, "run_times": {"relaxation_and_ground_state": ["The learned potential PET-OMat, first guess at the structure, which DFT may not use (16 atoms): 7 s on 4 vCPUs (Intel Xeon).", "r²SCAN single point, 5 runs (16 atoms): from 19 s (36 k-points, spin-polarised) to 40 s (192 k-points, spin-polarised, light settings) on 4 vCPUs (Intel Xeon), summing to 2.6 min.", "r²SCAN single point, 11 runs (spin-polarised): from 8 s (16 atoms, 256 k-points, light settings) to 3.2 min (64 atoms, 288 k-points) on 16 vCPUs, summing to 9.0 min.", "r²SCAN relaxation (16 atoms, 150 k-points, spin-polarised, 5 steps): 14 s on 16 vCPUs (AMD EPYC).", "r²SCAN single point with band energies (16 atoms, 1,152 k-points, bands at 100 k-points, spin-polarised): 2.3 min on 16 vCPUs (Intel Xeon).", "Together these used 3.2 vCPU-hours."]}}